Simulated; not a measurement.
{"formula": "SrCrAsO6", "space_group": "P312", "property": "magnetic ground state among collinear orders", "method": {"name": "r²SCAN+U (U = 1 eV on Cr)", "program": "dft", "known_error": "On oxides and halides with a U in our tests, it told rightly whether a magnet has a net moment or is an antiferromagnet in 158 of 184, missed measured ordered moments by 0.3 μB on average, and gave an order to 10 of 11 that really have none. Its competing phases and elements may have used one too. Put on one zero, their energies agreed within 0.13 meV per atom in nine of ten, but about one magnetic run in fifty ended in another state."}, "notes": ["The moments are spins alone, and a site's is that within a sphere whose radius is about 0.4 of its atom's shortest bond."], "caution": "Some of these results are doubtful; see the notes after them.", "values": {"magnetic_order": "ferromagnetic", "kind_of_order_is_decided_in_this_method": false, "net_moment_μB_per_formula_unit": 1.0, "magnetisation_T": 0.1, "site_moments_μB": {"Cr": 1.01, "O": -0.04}, "list_of_orders": [{"order": "spins opposed in none of the Cr–Cr pairs at 4.93 Å and all at 5.37 Å", "energy_meV_per_magnetic_atom": -0.3}, {"order": "spins opposed in 2/3 of the Cr–Cr pairs at 4.93 Å and all at 5.37 Å", "energy_meV_per_magnetic_atom": -0.1}, {"order": "parallel spins", "energy_meV_per_magnetic_atom": 0}, {"order": "spins opposed in 2/3 of the Cr–Cr pairs at 4.93 Å and half at 5.37 Å", "energy_meV_per_magnetic_atom": 0.1}]}, "structure": {"cell": {"a": 4.93, "c": 5.366}, "sites": [["Sr", "1a", 0, 0, 0], ["Cr", "1d", "1/3", "2/3", 0.5], ["As", "1f", "2/3", "1/3", 0.5], ["O", "6l", 0.3971, 0.0044, 0.6956]], "relaxed_in": "r²SCAN+U (U = 1 eV on Cr)", "starting_structure": "a calculated one from the Alexandria database"}, "ground_state": {"method": "r²SCAN+U", "program": "dft", "energy_above_hull_meV_per_atom": 113}, "notes_on_the_results": {"notes": ["By their coarse meshes of k-points, the list's energies can be several meV off.", "The lowest orders that were compared lie within 1 meV per magnetic atom of each other, so in this method the crystal would order only below about 10 K, if at all, unless other pairs of spins couple more strongly.", "The magnetic order is undecided, since the lowest states are too close to rank with confidence. One of them has opposed spins and no net moment, and the values are for another.", "No state is clearly lower than this one, of those found from six collinear starts. The list's distances and energies, per Cr, are from rougher runs with fewer k-points, on the structure relaxed from parallel spins. With the two compared states relaxed and with the full k-points, the lowest of them lies 0.1 meV per Cr below this state, which is too little to count. The gap depends on the order: in r²SCAN+U and on the same k-points, another state, with opposed spins and no net moment, has a gap that is 0.22 eV wider. The list leaves out further states, from +0.2 up.", "The electrons with a U may settle in several states, and this is the lowest that a search found in this cell.", "In our tests on oxides of tetravalent or pentavalent Cr, so narrow a gap in r²SCAN with a U was typically a quarter of HSE06's. So it may be several times too narrow, though the only one that we could set against measurement was too wide."]}}